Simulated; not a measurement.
{"formula": "TlPb2YBr8", "space_group": "P2/m", "property": "band gap", "method": {"name": "HSE06, without phonons or spin–orbit coupling, but for the values that name the coupling", "program": "dft", "known_error": "In our tests on ten halides of Tl or Pb, HSE06 without spin–orbit coupling missed the measured gap by 0.3 eV on average, either way."}, "notes": ["HSE06's band edges were sought on its k-mesh, at points where the ground state's bands lie at or near their edges, and where its own levels pointed to a narrower gap. So a place that symmetry doesn't fix is usually taken from those bands, and is only rough.", "The change that spin–orbit coupling makes to the gap is from HSE06 made self-consistent with it.", "If this is a halide perovskite, its gap with the coupling is far too narrow: in our tests by 0.5 eV with germanium, and in static cubic cells by 1.1 to 2.1 with tin and 1.5 with lead.", "Coordinates of k are in the reciprocal axes of the conventional cell."], "values": {"band_gap_eV": 3.44, "gap_type": "indirect", "valence_top_at": "near k = (0.13, 0.5, −0.13)", "conduction_bottom_at": "zone-boundary point k = (0.5, 0, 0)", "least_direct_gap_eV": 3.66, "least_direct_gap_at": "zone-boundary point k = (0.5, 0.5, 0)", "band_gap_with_spin_orbit_eV": 2.83, "least_direct_gap_with_spin_orbit_eV": 3.19}, "structure": {"cell": {"a": 6.733, "b": 9.066, "c": 7.085, "beta": 90.71}, "sites": [["Tl", "1a", 0, 0, 0], ["Pb", "2l", 0.5, 0.2499, 0.5], ["Y", "1b", 0, 0.5, 0], ["Br", "2m", 0.2558, 0, 0.6234], ["Br", "2n", 0.2267, 0.5, 0.6672], ["Br", "4o", 0.2516, 0.2819, 0.1434]], "relaxed_in": "r²SCAN+rVV10", "starting_structure": "a calculated one from the Alexandria database"}, "ground_state": {"method": "r²SCAN+rVV10", "program": "dft", "energy_above_hull_meV_per_atom": 63, "band_gap_eV": 2.98, "band_gap_with_spin_orbit_eV": 2.39, "magnetic_order": "none"}, "run_times": {"this_property": ["HSE06 single point with band energies, 2 runs (12 atoms): 15 s (8 k-points, bands at 3 k-points) and 20 s (24 k-points, bands at 7 k-points) on 16 vCPUs (Intel Xeon).", "HSE06+SOC single point with band energies (12 atoms, 8 k-points, bands at 3 k-points): 76 s on 16 vCPUs (Intel Xeon).", "Together these used 30 vCPU-minutes."]}}